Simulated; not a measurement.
{"formula": "Ba2AuGaN", "space_group": "P2_1/m", "property": "electric field gradients and quadrupole couplings", "method": {"name": "r²SCAN+rVV10", "program": "dft", "known_error": "These runs use's own PAW data, which differ from the ground state's."}, "notes": ["The gradients are for atoms at rest. Vzz is the tensor's principal value of largest size. A coupling is the size of eQVzz/h, for the isotope's tabulated quadrupole moment Q (Stone, IAEA, INDC(NDS)-0833, 2021). A site's number counts its element's sites in the structure's order.", "Spin–orbit coupling is left out, which can move the gradients at and beside Au. In our tests it moved some heavy elements' by next to nothing, and Bi's in Bi₂Se₃ by over half."], "caution": "Some of these results are doubtful; see the notes after them.", "structure": {"cell": {"a": 7.347, "b": 4.368, "c": 8.726, "beta": 110.56}, "sites": [["Ba", "2e", 0.1698, 0.25, 0.3835], ["Ba", "2e", 0.2099, 0.25, 0.9605], ["Au", "2e", 0.648, 0.25, 0.3042], ["Ga", "2e", 0.5546, 0.25, 0.7156], ["N", "2e", 0.8233, 0.25, 0.8352]], "relaxed_in": "r²SCAN+rVV10", "starting_structure": "a calculated one from the Alexandria database"}, "values": {"sites": {"Ba1": {"Vzz_1e21_V_per_m2": 2.72, "asymmetry": 0.99, "isotope": "137Ba", "quadrupole_coupling_size_MHz": 15.5, "highest_NQR_line_MHz": 8.96}, "Ba2": {"Vzz_1e21_V_per_m2": -3.82, "asymmetry": 0.94, "isotope": "137Ba", "quadrupole_coupling_size_MHz": 21.8, "highest_NQR_line_MHz": 12.4}, "Au": {"Vzz_1e21_V_per_m2": 37.1, "asymmetry": 0.16, "Vzz_axis": "at 80° to its shortest bond (to Ga)", "isotope": "197Au", "quadrupole_coupling_size_MHz": 491, "highest_NQR_line_MHz": 246}, "Ga": {"Vzz_1e21_V_per_m2": -17.5, "asymmetry": 0.42, "isotope": "69Ga", "quadrupole_coupling_size_MHz": 72.5, "highest_NQR_line_MHz": 37.3}, "N": {"Vzz_1e21_V_per_m2": -0.88, "asymmetry": 0.71, "isotope": "14N", "quadrupole_coupling_size_MHz": 0.433, "highest_NQR_line_MHz": 0.401}}}, "ground_state": {"method": "r²SCAN+rVV10", "program": "dft", "energy_above_hull_meV_per_atom": 57, "magnetic_order": "none"}, "notes_on_the_results": {"notes": ["By Löwdin's projections in the DFT code, Au's d orbitals hold 9.66 electrons, and dxy + dx²−y² − (dxz + dyz)/2 − dz² is −0.04, with z along the axis of Vzz. These counts move charge from anions to cations, so they compare only between sites with like neighbours, and to about 0.03 electron. A positive imbalance makes Vzz more positive, but uneven p orbitals, which aren't counted, often outweigh it.", "The gradient at Au is less sure than the known error says. Those of linear gold(I) were 11 to 38% too small, and those of square-planar gold(III) up to 1.9 mm/s off, most of all where the measured one is near zero.", "At Ba1, Ba2, Ga and N, a coarser mesh of k-points may change the gradient by up to a quarter, or by 0.04 × 10²¹ V/m² where it is small.", "Where the asymmetry is near 1, Vzz's sign and axis say little."]}, "run_times": {"this_property": ["r²SCAN+rVV10 single point with electric field gradients (10 atoms, 1,512 k-points): 36 s on 16 vCPUs (Intel Xeon).", "r²SCAN+rVV10 single point with electric field gradients on a coarser k-mesh as a check (10 atoms, 756 k-points): 3.0 min on 4 vCPUs (Intel Xeon).", "r²SCAN+rVV10 single point (10 atoms, 360 k-points): 20 s on 16 vCPUs (AMD EPYC).", "Together these used 27 vCPU-minutes."]}}